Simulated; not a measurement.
{"formula": "C2H4AgN5O5", "space_group": "Cc", "property": "infrared spectrum", "method": {"name": "r²SCAN+rVV10, from the harmonic vibrations at Γ and the Born charges, with the response to a field in r²SCAN", "program": "dft", "known_error": "In our tests of r²SCAN on 200 measured infrared and Raman lines of 41 crystals, half of the frequencies were within 1.6% and nine in ten within 7%, soft ones worst, but no intensity was compared with a measurement."}, "notes": ["By symmetry, the optical modes are 49A′ + 50A″, seen in both Raman and infrared spectra.", "Only a few kinds of bond are examined in naming a mode's motion, so it may also stretch others.", "The lines are at their harmonic, transverse frequencies. Stability away from Γ wasn't calculated. Intensities are areas, averaged over directions and for a mole of the formula as it's written. A relative one has the largest as 100. Brackets give the direction of the field that is absorbed. Only the main shares of the kinetic energy are given.", "Harmonic stretches of bonds to H lie several per cent above the real ones.", "The remaining notes are on the crystal's structure and ground state.", "r²SCAN+rVV10 puts Cu's and Ag's filled d levels too high, so such a compound's gap is typically 0.6 to 1.1 eV too narrow, and can close."], "structure": {"cell": {"a": 9.92, "b": 12.401, "c": 5.358, "beta": 91.79}, "sites": [["Ag", "4a", -0.0053, 0.0867, -0.0057], ["C", "4a", 0.0799, 0.3245, 0.7015], ["C", "4a", 0.187, 0.3999, 0.3729], ["O", "4a", 0.0647, 0.2827, 0.9048], ["O", "4a", 0.101, 0.106, 0.506], ["O", "4a", 0.2229, 0.0389, 0.0064], ["O", "4a", 0.2763, 0.425, 0.2306], ["O", "4a", 0.3197, 0.1181, 0.5049], ["N", "4a", 0.051, 0.4166, 0.3408], ["N", "4a", 0.203, 0.3495, 0.6004], ["N", "4a", 0.215, 0.0631, 0.5066], ["N", "4a", 0.3277, 0.3315, 0.7167], ["N", "4a", 0.4849, 0.1423, 0.0272], ["H", "4a", 0.0094, 0.4049, 0.1661], ["H", "4a", 0.3234, 0.3582, 0.8969], ["H", "4a", 0.3456, 0.2505, 0.7129], ["H", "4a", 0.3961, 0.1085, 0.0815]], "relaxed_in": "r²SCAN+rVV10", "starting_structure": "a measured one from the Crystallography Open Database"}, "values": {"infrared_active_lines": 99, "strongest_line_cm-1": 1708, "its_intensity_km_per_mol": 1895, "total_intensity_km_per_mol": 9917, "highest_polar_longitudinal_frequency_cm-1": 3460, "lines": [{"frequency_cm-1": 32, "symmetry": "A″ (∥ b)", "relative_intensity": 0, "raman_active": true, "kinetic_energy": "Ag 89%"}, {"frequency_cm-1": 37, "symmetry": "A′ (⊥ b)", "relative_intensity": 0, "raman_active": true, "kinetic_energy": "Ag 76%"}, {"frequency_cm-1": 49, "symmetry": "A′ (⊥ b)", "relative_intensity": 0, "raman_active": true, "kinetic_energy": "Ag 56%, N 19%, O 16%"}, {"frequency_cm-1": 58, "symmetry": "A″ (∥ b)", "relative_intensity": 0, "raman_active": true, "kinetic_energy": "Ag 64%, O 18%"}, {"frequency_cm-1": 65, "symmetry": "A″ (∥ b)", "relative_intensity": 0, "raman_active": true, "kinetic_energy": "N 34%, O 27%, Ag 24%"}, {"frequency_cm-1": 68, "symmetry": "A″ (∥ b)", "relative_intensity": 0, "raman_active": true, "kinetic_energy": "N 35%, O 30%, Ag 19%", "motion": "shifts C₂H₄O₂N₄ groups"}, {"frequency_cm-1": 75, "symmetry": "A′ (⊥ b)", "relative_intensity": 0, "raman_active": true, "kinetic_energy": "O 56%, N 25%", "motion": "shifts NO₃ groups"}, {"frequency_cm-1": 95, "symmetry": "A′ (⊥ b)", "relative_intensity": 1, "raman_active": true, "kinetic_energy": "O 58%, N 24%"}, {"frequency_cm-1": 97, "symmetry": "A′ (⊥ b)", "relative_intensity": 0, "raman_active": true, "kinetic_energy": "O 68%, N 22%"}, {"frequency_cm-1": 107, "symmetry": "A″ (∥ b)", "relative_intensity": 0, "raman_active": true, "kinetic_energy": "O 71%"}, {"frequency_cm-1": 110, "symmetry": "A″ (∥ b)", "relative_intensity": 0, "raman_active": true, "kinetic_energy": "O 58%, N 27%"}, {"frequency_cm-1": 118, "symmetry": "A″ (∥ b)", "relative_intensity": 0, "raman_active": true, "kinetic_energy": "O 64%, N 25%"}, {"frequency_cm-1": 121, "symmetry": "A′ (⊥ b)", "relative_intensity": 0, "raman_active": true, "kinetic_energy": "O 54%, N 27%"}, {"frequency_cm-1": 128, "symmetry": "A″ (∥ b)", "relative_intensity": 0, "raman_active": true, "kinetic_energy": "O 57%, N 30%"}, {"frequency_cm-1": 132, "symmetry": "A′ (⊥ b)", "relative_intensity": 0, "raman_active": true, "kinetic_energy": "O 70%, N 17%"}, {"frequency_cm-1": 140, "symmetry": "A″ (∥ b)", "relative_intensity": 0, "raman_active": true, "kinetic_energy": "O 56%, N 33%", "motion": "turns C₂H₄O₂N₄ groups"}, {"frequency_cm-1": 144, "symmetry": "A′ (⊥ b)", "relative_intensity": 0, "raman_active": true, "kinetic_energy": "O 47%, N 37%"}, {"frequency_cm-1": 156, "symmetry": "A′ (⊥ b)", "relative_intensity": 0, "raman_active": true, "kinetic_energy": "O 83%", "motion": "turns NO₃ groups"}, {"frequency_cm-1": 157, "symmetry": "A″ (∥ b)", "relative_intensity": 0, "raman_active": true, "kinetic_energy": "O 62%, N 19%"}, {"frequency_cm-1": 169, "symmetry": "A′ (⊥ b)", "relative_intensity": 0, "raman_active": true, "kinetic_energy": "O 50%, N 23%"}, {"frequency_cm-1": 170, "symmetry": "A″ (∥ b)", "relative_intensity": 0, "raman_active": true, "kinetic_energy": "O 80%"}, {"frequency_cm-1": 189, "symmetry": "A′ (⊥ b)", "relative_intensity": 0, "raman_active": true, "kinetic_energy": "O 43%, N 41%"}, {"frequency_cm-1": 200, "symmetry": "A″ (∥ b)", "relative_intensity": 0, "raman_active": true, "kinetic_energy": "O 53%, N 24%, Ag 16%"}, {"frequency_cm-1": 206, "symmetry": "A′ (⊥ b)", "relative_intensity": 3, "raman_active": true, "kinetic_energy": "O 53%, Ag 27%, N 17%"}, {"frequency_cm-1": 216, "symmetry": "A′ (⊥ b)", "relative_intensity": 0, "raman_active": true, "kinetic_energy": "O 84%", "motion": "turns NO₃ groups"}, {"frequency_cm-1": 219, "symmetry": "A″ (∥ b)", "relative_intensity": 0, "raman_active": true, "kinetic_energy": "O 54%, N 27%"}, {"frequency_cm-1": 240, "symmetry": "A′ (⊥ b)", "relative_intensity": 0, "raman_active": true, "kinetic_energy": "O 50%, N 45%", "motion": "bends C₂H₄O₂N₄ groups"}, {"frequency_cm-1": 248, "symmetry": "A″ (∥ b)", "relative_intensity": 3, "raman_active": true, "kinetic_energy": "O 58%, N 36%", "motion": "bends C₂H₄O₂N₄ groups"}, {"frequency_cm-1": 269, "symmetry": "A′ (⊥ b)", "relative_intensity": 2, "raman_active": true, "kinetic_energy": "N 62%, H 23%", "motion": "bends C₂H₄O₂N₄ groups"}, {"frequency_cm-1": 272, "symmetry": "A″ (∥ b)", "relative_intensity": 2, "raman_active": true, "kinetic_energy": "N 70%, H 21%", "motion": "bends C₂H₄O₂N₄ groups"}, {"frequency_cm-1": 279, "symmetry": "A″ (∥ b)", "relative_intensity": 0, "raman_active": true, "kinetic_energy": "O 90%"}, {"frequency_cm-1": 366, "symmetry": "A′ (⊥ b)", "relative_intensity": 3, "raman_active": true, "kinetic_energy": "N 62%, O 22%", "motion": "bends C₂H₄O₂N₄ groups"}, {"frequency_cm-1": 376, "symmetry": "A″ (∥ b)", "relative_intensity": 0, "raman_active": true, "kinetic_energy": "N 56%, O 33%", "motion": "bends C₂H₄O₂N₄ groups"}, {"frequency_cm-1": 386, "symmetry": "A″ (∥ b)", "relative_intensity": 0, "raman_active": true, "kinetic_energy": "N 53%, O 35%", "motion": "bends C₂H₄O₂N₄ groups"}, {"frequency_cm-1": 390, "symmetry": "A′ (⊥ b)", "relative_intensity": 0, "raman_active": true, "kinetic_energy": "O 47%, N 43%", "motion": "bends C₂H₄O₂N₄ groups"}, {"frequency_cm-1": 419, "symmetry": "A′ (⊥ b)", "relative_intensity": 2, "raman_active": true, "kinetic_energy": "N 48%, O 40%", "motion": "bends C₂H₄O₂N₄ groups"}, {"frequency_cm-1": 420, "symmetry": "A″ (∥ b)", "relative_intensity": 0, "raman_active": true, "kinetic_energy": "N 49%, O 41%", "motion": "bends C₂H₄O₂N₄ groups"}, {"frequency_cm-1": 564, "symmetry": "A″ (∥ b)", "relative_intensity": 7, "raman_active": true, "kinetic_energy": "H 72%", "motion": "bends C₂H₄O₂N₄ groups"}, {"frequency_cm-1": 575, "symmetry": "A′ (⊥ b)", "relative_intensity": 3, "raman_active": true, "kinetic_energy": "H 82%", "motion": "bends C₂H₄O₂N₄ groups"}, {"frequency_cm-1": 588, "symmetry": "A″ (∥ b)", "relative_intensity": 2, "raman_active": true, "kinetic_energy": "H 61%, N 18%", "motion": "bends C₂H₄O₂N₄ groups"}, {"frequency_cm-1": 588, "symmetry": "A′ (⊥ b)", "relative_intensity": 14, "raman_active": true, "kinetic_energy": "H 32%, O 27%, N 23%", "motion": "bends C₂H₄O₂N₄ groups"}, {"frequency_cm-1": 631, "symmetry": "A′ (⊥ b)", "relative_intensity": 0, "raman_active": true, "kinetic_energy": "N 29%, H 26%, O 25%", "motion": "bends C₂H₄O₂N₄ groups"}, {"frequency_cm-1": 636, "symmetry": "A″ (∥ b)", "relative_intensity": 0, "raman_active": true, "kinetic_energy": "O 31%, N 28%, H 23%", "motion": "bends C₂H₄O₂N₄ groups"}, {"frequency_cm-1": 656, "symmetry": "A″ (∥ b)", "relative_intensity": 2, "raman_active": true, "kinetic_energy": "N 46%, H 22%, C 16%", "motion": "bends C₂H₄O₂N₄ groups"}, {"frequency_cm-1": 672, "symmetry": "A′ (⊥ b)", "relative_intensity": 3, "raman_active": true, "kinetic_energy": "N 34%, H 28%, C 24%", "motion": "bends C₂H₄O₂N₄ groups"}, {"frequency_cm-1": 702, "symmetry": "A′ (⊥ b)", "relative_intensity": 3, "raman_active": true, "kinetic_energy": "O 33%, C 29%, H 22%", "motion": "bends C₂H₄O₂N₄ groups"}, {"frequency_cm-1": 707, "symmetry": "A″ (∥ b)", "relative_intensity": 0, "raman_active": true, "kinetic_energy": "C 49%, H 22%, O 15%", "motion": "bends C₂H₄O₂N₄ groups"}, {"frequency_cm-1": 716, "symmetry": "A″ (∥ b)", "relative_intensity": 0, "raman_active": true, "kinetic_energy": "O 85%", "motion": "bends NO₃ groups"}, {"frequency_cm-1": 724, "symmetry": "A′ (⊥ b)", "relative_intensity": 0, "raman_active": true, "kinetic_energy": "O 68%", "motion": "bends NO₃ groups"}, {"frequency_cm-1": 743, "symmetry": "A″ (∥ b)", "relative_intensity": 1, "raman_active": true, "kinetic_energy": "O 62%, C 25%", "motion": "bends NO₃ groups"}, {"frequency_cm-1": 743, "symmetry": "A′ (⊥ b)", "relative_intensity": 2, "raman_active": true, "kinetic_energy": "O 71%", "motion": "bends NO₃ groups"}, {"frequency_cm-1": 747, "symmetry": "A″ (∥ b)", "relative_intensity": 4, "raman_active": true, "kinetic_energy": "C 48%, O 34%, N 17%", "motion": "bends C₂H₄O₂N₄ groups"}, {"frequency_cm-1": 753, "symmetry": "A′ (⊥ b)", "relative_intensity": 5, "raman_active": true, "kinetic_energy": "C 35%, O 30%, N 26%", "motion": "bends C₂H₄O₂N₄ groups"}, {"frequency_cm-1": 761, "symmetry": "A′ (⊥ b)", "relative_intensity": 8, "raman_active": true, "kinetic_energy": "C 37%, N 27%, H 19%", "motion": "bends C₂H₄O₂N₄ groups"}, {"frequency_cm-1": 772, "symmetry": "A″ (∥ b)", "relative_intensity": 3, "raman_active": true, "kinetic_energy": "N 42%, H 22%, O 22%"}, {"frequency_cm-1": 793, "symmetry": "A″ (∥ b)", "relative_intensity": 0, "raman_active": true, "kinetic_energy": "N 44%, H 20%, O 19%", "motion": "bends C₂H₄O₂N₄ groups"}, {"frequency_cm-1": 799, "symmetry": "A′ (⊥ b)", "relative_intensity": 2, "raman_active": true, "kinetic_energy": "N 54%, O 18%, C 16%"}, {"frequency_cm-1": 800, "symmetry": "A′ (⊥ b)", "relative_intensity": 2, "raman_active": true, "kinetic_energy": "N 67%, O 20%", "motion": "bends NO₃ groups"}, {"frequency_cm-1": 806, "symmetry": "A″ (∥ b)", "relative_intensity": 1, "raman_active": true, "kinetic_energy": "N 54%, H 16%, O 15%"}, {"frequency_cm-1": 807, "symmetry": "A′ (⊥ b)", "relative_intensity": 7, "raman_active": true, "kinetic_energy": "N 41%, H 27%, C 17%"}, {"frequency_cm-1": 810, "symmetry": "A″ (∥ b)", "relative_intensity": 0, "raman_active": true, "kinetic_energy": "N 61%, O 17%, H 15%", "motion": "bends NO₃ groups"}, {"frequency_cm-1": 1047, "symmetry": "A′ (⊥ b)", "relative_intensity": 11, "raman_active": true, "kinetic_energy": "H 59%, N 34%", "motion": "bends C₂H₄O₂N₄ groups"}, {"frequency_cm-1": 1054, "symmetry": "A″ (∥ b)", "relative_intensity": 4, "raman_active": true, "kinetic_energy": "H 58%, N 31%", "motion": "bends C₂H₄O₂N₄ groups"}, {"frequency_cm-1": 1071, "symmetry": "A″ (∥ b)", "relative_intensity": 0, "raman_active": true, "kinetic_energy": "O 94%", "motion": "stretches N–O symmetrically"}, {"frequency_cm-1": 1072, "symmetry": "A′ (⊥ b)", "relative_intensity": 0, "raman_active": true, "kinetic_energy": "O 99%", "motion": "stretches N–O symmetrically"}, {"frequency_cm-1": 1131, "symmetry": "A′ (⊥ b)", "relative_intensity": 0, "raman_active": true, "kinetic_energy": "N 73%, H 20%", "motion": "stretches N–N"}, {"frequency_cm-1": 1136, "symmetry": "A″ (∥ b)", "relative_intensity": 0, "raman_active": true, "kinetic_energy": "N 74%, H 21%", "motion": "stretches N–N"}, {"frequency_cm-1": 1147, "symmetry": "A′ (⊥ b)", "relative_intensity": 3, "raman_active": true, "kinetic_energy": "N 47%, H 32%"}, {"frequency_cm-1": 1153, "symmetry": "A″ (∥ b)", "relative_intensity": 0, "raman_active": true, "kinetic_energy": "N 50%, H 29%"}, {"frequency_cm-1": 1240, "symmetry": "A′ (⊥ b)", "relative_intensity": 7, "raman_active": true, "kinetic_energy": "N 48%, C 32%, H 16%", "motion": "stretches C–N antisymmetrically"}, {"frequency_cm-1": 1244, "symmetry": "A″ (∥ b)", "relative_intensity": 0, "raman_active": true, "kinetic_energy": "N 43%, C 36%, H 18%", "motion": "stretches C–N antisymmetrically"}, {"frequency_cm-1": 1274, "symmetry": "A″ (∥ b)", "relative_intensity": 2, "raman_active": true, "kinetic_energy": "N 54%, C 28%", "motion": "stretches C–N"}, {"frequency_cm-1": 1277, "symmetry": "A′ (⊥ b)", "relative_intensity": 5, "raman_active": true, "kinetic_energy": "N 51%, C 29%", "motion": "stretches C–N"}, {"frequency_cm-1": 1320, "symmetry": "A′ (⊥ b)", "relative_intensity": 5, "raman_active": true, "kinetic_energy": "N 57%, H 20%, O 20%", "motion": "stretches N–O antisymmetrically"}, {"frequency_cm-1": 1336, "symmetry": "A″ (∥ b)", "relative_intensity": 11, "raman_active": true, "kinetic_energy": "H 53%, N 34%", "motion": "bends C₂H₄O₂N₄ groups"}, {"frequency_cm-1": 1364, "symmetry": "A″ (∥ b)", "relative_intensity": 0, "raman_active": true, "kinetic_energy": "H 77%, N 19%", "motion": "bends C₂H₄O₂N₄ groups"}, {"frequency_cm-1": 1365, "symmetry": "A′ (⊥ b)", "relative_intensity": 0, "raman_active": true, "kinetic_energy": "H 60%, N 29%", "motion": "bends C₂H₄O₂N₄ groups"}, {"frequency_cm-1": 1369, "symmetry": "A″ (∥ b)", "relative_intensity": 17, "raman_active": true, "kinetic_energy": "N 51%, H 26%, O 21%", "motion": "stretches N–O antisymmetrically"}, {"frequency_cm-1": 1371, "symmetry": "A′ (⊥ b)", "relative_intensity": 5, "raman_active": true, "kinetic_energy": "H 79%, N 18%", "motion": "bends C₂H₄O₂N₄ groups"}, {"frequency_cm-1": 1421, "symmetry": "A″ (∥ b)", "relative_intensity": 8, "raman_active": true, "kinetic_energy": "N 60%, O 21%, H 17%", "motion": "stretches N–O antisymmetrically"}, {"frequency_cm-1": 1427, "symmetry": "A′ (⊥ b)", "relative_intensity": 44, "raman_active": true, "kinetic_energy": "N 61%, O 21%", "motion": "stretches N–O antisymmetrically"}, {"frequency_cm-1": 1469, "symmetry": "A″ (∥ b)", "relative_intensity": 1, "raman_active": true, "kinetic_energy": "H 47%, N 36%"}, {"frequency_cm-1": 1470, "symmetry": "A′ (⊥ b)", "relative_intensity": 8, "raman_active": true, "kinetic_energy": "H 47%, N 38%"}, {"frequency_cm-1": 1489, "symmetry": "A′ (⊥ b)", "relative_intensity": 7, "raman_active": true, "kinetic_energy": "N 48%, C 37%", "motion": "stretches C–N"}, {"frequency_cm-1": 1490, "symmetry": "A″ (∥ b)", "relative_intensity": 0, "raman_active": true, "kinetic_energy": "N 50%, C 31%, H 15%", "motion": "stretches C–N"}, {"frequency_cm-1": 1626, "symmetry": "A′ (⊥ b)", "relative_intensity": 5, "raman_active": true, "kinetic_energy": "H 79%", "motion": "bends C₂H₄O₂N₄ groups"}, {"frequency_cm-1": 1630, "symmetry": "A″ (∥ b)", "relative_intensity": 0, "raman_active": true, "kinetic_energy": "H 80%", "motion": "bends C₂H₄O₂N₄ groups"}, {"frequency_cm-1": 1708, "symmetry": "A′ (⊥ b)", "relative_intensity": 100, "raman_active": true, "kinetic_energy": "C 64%, O 23%", "motion": "stretches C–O"}, {"frequency_cm-1": 1710, "symmetry": "A″ (∥ b)", "relative_intensity": 18, "raman_active": true, "kinetic_energy": "C 61%, O 21%", "motion": "stretches C–O"}, {"frequency_cm-1": 1776, "symmetry": "A″ (∥ b)", "relative_intensity": 4, "raman_active": true, "kinetic_energy": "C 71%, O 25%", "motion": "stretches C–O"}, {"frequency_cm-1": 1783, "symmetry": "A′ (⊥ b)", "relative_intensity": 8, "raman_active": true, "kinetic_energy": "C 68%, O 24%", "motion": "stretches C–O"}, {"frequency_cm-1": 3342, "symmetry": "A″ (∥ b)", "relative_intensity": 15, "raman_active": true, "kinetic_energy": "H 93%", "motion": "stretches N–H"}, {"frequency_cm-1": 3348, "symmetry": "A′ (⊥ b)", "relative_intensity": 49, "raman_active": true, "kinetic_energy": "H 93%", "motion": "stretches N–H"}, {"frequency_cm-1": 3368, "symmetry": "A′ (⊥ b)", "relative_intensity": 17, "raman_active": true, "kinetic_energy": "H 96%", "motion": "stretches N–H symmetrically"}, {"frequency_cm-1": 3369, "symmetry": "A″ (∥ b)", "relative_intensity": 1, "raman_active": true, "kinetic_energy": "H 96%", "motion": "stretches N–H symmetrically"}, {"frequency_cm-1": 3410, "symmetry": "A′ (⊥ b)", "relative_intensity": 41, "raman_active": true, "kinetic_energy": "H 93%", "motion": "stretches N–H"}, {"frequency_cm-1": 3413, "symmetry": "A″ (∥ b)", "relative_intensity": 0, "raman_active": true, "kinetic_energy": "H 93%", "motion": "stretches N–H"}, {"frequency_cm-1": 3455, "symmetry": "A″ (∥ b)", "relative_intensity": 18, "raman_active": true, "kinetic_energy": "H 91%", "motion": "stretches N–H antisymmetrically"}, {"frequency_cm-1": 3455, "symmetry": "A′ (⊥ b)", "relative_intensity": 12, "raman_active": true, "kinetic_energy": "H 91%", "motion": "stretches N–H antisymmetrically"}]}, "ground_state": {"method": "r²SCAN+rVV10", "program": "dft", "energy_above_hull_meV_per_atom": 408, "magnetic_order": "none"}, "notes_on_the_results": {"notes": ["The Born charges, as means over directions and each element's atoms, are 1.20 for Ag, 1.81 for C, −1.19 for O, −0.18 for N and 0.50 for H. A line's dipole needn't follow from the mean Born charges, since their principal values run from 0.92 to 1.60 for Ag, from 0.50 to 3.34 for C, from −2.50 to −0.41 for O, from −2.02 to 2.97 for N and from 0.18 to 1.17 for H.", "The remaining notes are on the crystal's structure and ground state.", "Its volume ends 6% smaller than in the measured structure from which it began. The calculation leaves out thermal and zero-point expansion."]}, "run_times": {"this_property": ["r²SCAN+rVV10 finite-difference Γ-point phonons with their ground state (34 atoms, 30 k-points): 15 min on 16 vCPUs (Intel Xeon).", "r²SCAN DFPT permittivity and Born charges with their ground state (34 atoms, 30 k-points, further k-points of its own for the field's response): 42 s on 16 vCPUs (Intel Xeon).", "Together these used 4.3 vCPU-hours."]}}